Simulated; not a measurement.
{"series": "He through openings in monolayer 1H-WS₂", "what_changes": "the opening", "about": "These values are gathered from the members' own records, and the series may have further members that aren't given here. A pair of members is compared in the methods that have both. The methods disagree on it if two put it in opposite orders, each by more than any stated margin, and it's otherwise too close to tell if one is within that margin. Signs are counted likewise. A percentage is null where the mean size is within the margin. Agreement between methods doesn't show that they're right.", "quantities": [{"quantity": "the highest saddle on the lowest way through that was found, over the free gas and the empty sheet (negative where it's no barrier to a molecule that comes from the gas), in eV", "methods_and_checks": ["Plane-wave PAW DFT in VASP 6.6.1, on a neutral, free-standing sheet. r²SCAN+rVV10 (in TaS₂ and NbS₂, rev-vdW-DF2) relaxed the minima and paths, which the learned potential PET-MAD-S 1.6 proposed, and the other functionals are single points at its structures. Energies are static, with no zero-point terms. This kind missed four of its five marks against measurements, in r²SCAN+rVV10, one of them only for want of two rates. The barriers out of bilayer silica's cage for Ar, Kr and Xe are 1% under, 11% over and 22% over those that we infer from release temperatures on Ru (Zhong et al., Adv. Funct. Mater. 29, 1806583), so their rise from Ar to Xe is 57% too steep. Ten wells on graphene are 19% deeper in all than values scaled from graphite's, and neon's twice as deep. Three wells' heights are within 4%. Of twelve measured limits on rates through perfect sheets, ten are met, and for two we have no rate. We found no measured barrier for a known vacancy, boundary or hole, so those are unchecked. The search can miss a lower path or minimum. Eight random cases were searched again, harder and from another seed: seven gave the same within 2 meV, and one a top 16% higher. In cells 1.8 times as large, three cases on graphene and h-BN had tops and wells within 7%. The other functionals are at the main one's lattice constant, so part of their spread is strain. In graphene and h-BN, RPBE gains about 0.8 eV for each Å by which the sheet's bonds lengthen in all, which can be most of a low barrier, and rev-vdW-DF2 a third of that. On the chalcogenides that turns the relaxations' noise into up to 0.01 eV, or all of helium's well. "], "members": [{"member": "no defect", "r²SCAN+rVV10": 5.9, "HSE06+D3(BJ)": 5.97, "rev-vdW-DF2": 5.81, "RPBE+D3(0)": 6.01}, {"member": "one S vacancy in the upper face", "r²SCAN+rVV10": 5.76, "HSE06+D3(BJ)": 5.8, "rev-vdW-DF2": 5.63, "RPBE+D3(0)": 5.86}, {"member": "two S vacancies, one in each face and as close as they can be", "r²SCAN+rVV10": 4.72, "HSE06+D3(BJ)": 4.74, "rev-vdW-DF2": 4.68, "RPBE+D3(0)": 4.93}, {"member": "a vacancy of one W and three of its S neighbours (cut from the upper face)", "note": "No well is given, as the one that was found proved unreliable.", "r²SCAN+rVV10": 1.96, "HSE06+D3(BJ)": 2.05, "rev-vdW-DF2": 1.88, "RPBE+D3(0)": 1.92}], "agreement": {"margin": 0.05, "all methods": {"on_each_member's_sign": {"agree": 4, "disagree": 0}, "on_each_pair's_order": {"agree": 6, "disagree": 0}}, "HSE06+D3(BJ) against r²SCAN+rVV10": {"on_each_member's_sign": {"agree": 4, "disagree": 0}, "on_each_pair's_order": {"agree": 6, "disagree": 0}, "mean_difference": 0.055, "mean_absolute_difference_as_percent_of_the_mean_size": 1.2, "mean_absolute_difference_in_changes_between_members_as_percent_of_their_mean_size": 1.9}, "rev-vdW-DF2 against r²SCAN+rVV10": {"on_each_member's_sign": {"agree": 4, "disagree": 0}, "on_each_pair's_order": {"agree": 6, "disagree": 0}, "mean_difference": -0.085, "mean_absolute_difference_as_percent_of_the_mean_size": 1.9, "mean_absolute_difference_in_changes_between_members_as_percent_of_their_mean_size": 2.2}, "RPBE+D3(0) against r²SCAN+rVV10": {"on_each_member's_sign": {"agree": 4, "disagree": 0}, "on_each_pair's_order": {"agree": 6, "disagree": 0}, "mean_difference": 0.095, "mean_absolute_difference_as_percent_of_the_mean_size": 2.5, "mean_absolute_difference_in_changes_between_members_as_percent_of_their_mean_size": 5.9}}}, {"quantity": "the lowest unbonded minimum that was found at the opening before any hump of the way through, from above, over the free gas and the empty sheet (negative where it binds), in eV", "methods_and_checks": ["Plane-wave PAW DFT in VASP 6.6.1, on a neutral, free-standing sheet. r²SCAN+rVV10 (in TaS₂ and NbS₂, rev-vdW-DF2) relaxed the minima and paths, which the learned potential PET-MAD-S 1.6 proposed, and the other functionals are single points at its structures. Energies are static, with no zero-point terms. This kind missed four of its five marks against measurements, in r²SCAN+rVV10, one of them only for want of two rates. The barriers out of bilayer silica's cage for Ar, Kr and Xe are 1% under, 11% over and 22% over those that we infer from release temperatures on Ru (Zhong et al., Adv. Funct. Mater. 29, 1806583), so their rise from Ar to Xe is 57% too steep. Ten wells on graphene are 19% deeper in all than values scaled from graphite's, and neon's twice as deep. Three wells' heights are within 4%. Of twelve measured limits on rates through perfect sheets, ten are met, and for two we have no rate. We found no measured barrier for a known vacancy, boundary or hole, so those are unchecked. The search can miss a lower path or minimum. Eight random cases were searched again, harder and from another seed: seven gave the same within 2 meV, and one a top 16% higher. In cells 1.8 times as large, three cases on graphene and h-BN had tops and wells within 7%. The other functionals are at the main one's lattice constant, so part of their spread is strain. In graphene and h-BN, RPBE gains about 0.8 eV for each Å by which the sheet's bonds lengthen in all, which can be most of a low barrier, and rev-vdW-DF2 a third of that. On the chalcogenides that turns the relaxations' noise into up to 0.01 eV, or all of helium's well. "], "members": [{"member": "no defect", "r²SCAN+rVV10": -0.011, "HSE06+D3(BJ)": -0.015, "rev-vdW-DF2": -0.024, "RPBE+D3(0)": -0.034}, {"member": "one S vacancy in the upper face", "r²SCAN+rVV10": -0.022, "HSE06+D3(BJ)": -0.028, "rev-vdW-DF2": -0.034, "RPBE+D3(0)": -0.043}, {"member": "two S vacancies, one in each face and as close as they can be", "r²SCAN+rVV10": -0.021, "HSE06+D3(BJ)": -0.029, "rev-vdW-DF2": -0.031, "RPBE+D3(0)": -0.04}], "agreement": {"margin": 0.02, "all methods": {"on_each_member's_sign": {"agree": 2, "disagree": 0, "too_close_to_tell": 1}, "on_each_pair's_order": {"agree": 0, "disagree": 0, "too_close_to_tell": 3}}, "HSE06+D3(BJ) against r²SCAN+rVV10": {"on_each_member's_sign": {"agree": 2, "disagree": 0, "too_close_to_tell": 1}, "on_each_pair's_order": {"agree": 0, "disagree": 0, "too_close_to_tell": 3}, "mean_difference": -0.006, "mean_absolute_difference_as_percent_of_the_mean_size": null, "mean_absolute_difference_in_changes_between_members_as_percent_of_their_mean_size": null}, "rev-vdW-DF2 against r²SCAN+rVV10": {"on_each_member's_sign": {"agree": 2, "disagree": 0, "too_close_to_tell": 1}, "on_each_pair's_order": {"agree": 0, "disagree": 0, "too_close_to_tell": 3}, "mean_difference": -0.0117, "mean_absolute_difference_as_percent_of_the_mean_size": null, "mean_absolute_difference_in_changes_between_members_as_percent_of_their_mean_size": null}, "RPBE+D3(0) against r²SCAN+rVV10": {"on_each_member's_sign": {"agree": 2, "disagree": 0, "too_close_to_tell": 1}, "on_each_pair's_order": {"agree": 0, "disagree": 0, "too_close_to_tell": 3}, "mean_difference": -0.021, "mean_absolute_difference_as_percent_of_the_mean_size": null, "mean_absolute_difference_in_changes_between_members_as_percent_of_their_mean_size": null}}}]}